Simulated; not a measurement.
{"formula": "C9H10HoN3O9", "space_group": "P-1", "property": "Bader charges", "method": {"name": "r²SCAN+rVV10, with Bader's analysis of the density", "program": "our DFT code", "known_error": "In our tests on ten compounds of lanthanides with 4f in the core, our DFT code's charge on the lanthanide was 0.03 to 0.08 e higher than VASP's, and no other element's differed by more."}, "notes": ["Sites are numbered by element in the order of the structure's list, and are given only where an element's atoms differ by 0.05 e or more.", "A Bader charge is not an oxidation state: in a salt it's usually smaller, and in an alloy it also counts how the atoms share the space.", "Our own script averages the atoms' charges, and gives any maximum of the density on a bond between two like atoms of a non-metal or metalloid to those atoms.", "The remaining notes are on the crystal's structure and ground state.", "Ho is calculated as trivalent, with its 4f electrons held in the core, so their moment and levels are left out. Its PAW file is pslibrary's, regenerated with an added f projector that was set by agreement with VASP.", "The gap in r²SCAN+rVV10 is usually too narrow, but the 4f levels that are left out, above all Pr's and Tb's, can really lie inside a wide gap, and make the real one narrower still."], "values": {"mean_charges_e": {"Ho": 2.32, "C": 0.68, "O": -1.28, "N": -0.53, "H": 0.47}, "charges_of_unlike_sites_e": {"C1": 1.75, "C2": 1.71, "C3": -0.01, "C4": -0.02, "C5": 0.0, "C6": 0.02, "C7": 0.44, "C8": 0.44, "C9": 1.76, "N1": -0.1, "N2": -0.65, "N3": -0.85, "H1": 0.61, "H2": 0.63, "H3": 0.11, "H4": 0.64, "H5": 0.12, "H6": 0.63, "H7": 0.64, "H8": 0.1, "H9": 0.63, "H10": 0.55}, "mean_basin_volumes_Å3": {"Ho": 12.4, "C": 8.8, "O": 16.2, "N": 13.3, "H": 3.2}}, "structure": {"cell": {"a": 7.858, "b": 9.074, "c": 9.968, "alpha": 66.16, "beta": 72.96, "gamma": 81.34}, "sites": [["Ho", "2i", 0.1215, 0.4465, 0.2054], ["C", "2i", 0.024, 0.5896, 0.4561], ["C", "2i", 0.0718, 0.7734, 0.8876], ["C", "2i", 0.1847, 0.9113, 0.8435], ["C", "2i", 0.2226, 0.9465, 0.958], ["C", "2i", 0.2545, 0.9994, 0.6906], ["C", "2i", 0.33, 0.0705, 0.9233], ["C", "2i", 0.369, 0.1209, 0.6548], ["C", "2i", 0.4064, 0.1547, 0.7688], ["C", "2i", 0.4774, 0.4625, 0.9506], ["O", "2i", -0.0028, 0.7713, 0.7915], ["O", "2i", 0.0151, 0.3226, 0.4677], ["O", "2i", 0.0555, 0.6627, 0.0166], ["O", "2i", 0.0985, 0.6322, 0.3181], ["O", "2i", 0.1752, 0.9622, 0.3634], ["O", "2i", 0.1897, 0.4991, 0.7294], ["O", "2i", 0.3187, 0.429, 0.9787], ["O", "2i", 0.3362, 0.2359, 0.2813], ["O", "2i", 0.3956, 0.5589, 0.1514], ["N", "2i", 0.4444, 0.6866, 0.4587], ["N", "2i", 0.464, 0.2229, 0.5173], ["N", "2i", 0.4772, 0.7251, 0.3091], ["H", "2i", 0.0844, 0.037, 0.3207], ["H", "2i", 0.1151, 0.8616, 0.4286], ["H", "2i", 0.1629, 0.8741, 0.0758], ["H", "2i", 0.2442, 0.4598, 0.8147], ["H", "2i", 0.2256, 0.972, 0.6034], ["H", "2i", 0.2756, 0.5645, 0.6383], ["H", "2i", 0.2968, 0.125, 0.3212], ["H", "2i", 0.3546, 0.0997, 1.0109], ["H", "2i", 0.3965, 0.2387, 0.3543], ["H", "2i", 0.4198, 0.6646, 0.2668]], "relaxed_in": "r²SCAN+rVV10", "starting_structure": "a measured one from the Crystallography Open Database"}, "ground_state": {"method": "r²SCAN+rVV10", "program": "our DFT code", "energy_above_hull_meV_per_atom": 152, "magnetic_order_without_4f_moments": "none"}, "notes_on_the_results": {"notes": ["The remaining notes are on the crystal's structure and ground state.", "Its volume ends 7% smaller than in the measured structure from which it began. The calculation leaves out thermal and zero-point expansion."]}, "run_times": {"this_property": ["Our DFT code, r²SCAN+rVV10 single point with Bader charges (64 atoms, 72 k-points): 47 s on 16 vCPUs (AMD EPYC)."]}}